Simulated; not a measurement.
{"formula": "TiRuSn", "space_group": "Pnma", "property": "relaxed structure and formation energy", "method": {"name": "r²SCAN", "program": "dft", "known_error": "On alloys and other crystals with few anions or none in our tests, it missed measured formation enthalpies by 0.05 eV per atom and volumes by 1.5% on average. Its competing phases and elements may have used any of our builds. Put on one zero, their energies agreed within 0.13 meV per atom in nine of ten, but about one magnetic run in fifty ended in another state."}, "notes": ["The values with spin–orbit coupling rest on a further run, with no atom moved and the spins started along c. All the others leave it out.", "The hull is built from a list of measured and predicted phases of these elements, in the same method. Most of those were relaxed by a learned potential and then loosely by DFT, which in a few left the potential's cell as it was.", "In our tests the cohesive energies of 22 transition metals missed by 0.4 eV per atom on average, and a compound carries its elements' errors in proportion.", "The states at the Fermi level are averaged over about 0.1 eV.", "The formation energy is relative to ω-Ti (lower in r²SCAN than its usual form), hcp Ru and grey Sn.", "Our list of phases has no other structure of this formula, so none was compared.", "r²SCAN puts grey tin, the reference for Sn, about 0.1 eV per atom too far below white tin, the metal (against the real difference in Mehl et al., arXiv:2010.07168). So a metal's formation energy can be about 0.1 eV too high for each Sn atom, as our fit to measured intermetallics also finds, with a wide scatter. That changes its energy above the hull only where elemental Sn is a competing phase."], "caution": "Some of these results are doubtful; see the notes after them.", "structure": {"cell": {"a": 5.624, "b": 4.483, "c": 7.954}, "sites": [["Ti", "4c", 0.0224, 0.25, 0.2678], ["Ru", "4c", 0.1833, 0.25, 0.567], ["Sn", "4c", 0.1855, 0.25, 0.9091]], "relaxed_in": "r²SCAN", "before_relaxation": {"source": "a guess, made by putting other elements into a known structure and scaling its cell", "space_group": "Pnma", "cell": {"a": 6.526, "b": 4.231, "c": 7.777}, "sites": [["Ti", "4c", 0.0197, 0.25, 0.1863], ["Ru", "4c", 0.1651, 0.25, 0.5559], ["Sn", "4c", 0.2759, 0.25, 0.8758]]}}, "values": {"formation_energy_eV_per_atom": -0.407, "energy_above_hull_meV_per_atom": 153, "cohesive_energy_eV_per_atom": 5.15, "band_gap_eV": 0.0, "states_at_fermi_level_per_eV_per_atom": 0.43, "unenhanced_sommerfeld_coefficient_mJ_per_K2_per_mol_of_atoms": 1.0, "density_g_per_cm3": 8.87, "volume_Å3_per_atom": 16.71, "magnetic_order": "ferromagnetic", "kind_of_order_is_decided_in_this_method": true, "net_moment_μB_per_formula_unit": 0.41, "formation_energy_with_spin_orbit_eV_per_atom": -0.405, "band_gap_with_spin_orbit_eV": 0.0, "states_at_fermi_level_with_spin_orbit_per_eV_per_atom": 0.43, "dimensions_of_bonding": 3, "is_polar": false, "nearest_neighbours_Å": {"Ti–Ru": 2.55, "Ru–Sn": 2.67}, "neighbours": {"Ti": "6 Ru (3 at 2.55 to 2.84 and 3 at 3.21 to 3.28 Å), 2 Ti at 2.83 Å and 6 Sn (2 at 2.89, 3 at 3.00 and 1 at 3.19 Å)", "Ru": "6 Ti (3 at 2.55 to 2.84 and 3 at 3.21 to 3.28 Å), 5 Sn at 2.67 to 2.83 Å and 2 Ru at 3.23 Å", "Sn": "5 Ru at 2.67 to 2.83 Å and 6 Ti (2 at 2.89, 3 at 3.00 and 1 at 3.19 Å)"}, "shortest_distances_of_other_pairs_Å": {"Sn–Sn": 3.39}, "lowest_mixture_of_other_formulas": [{"formula": "TiRu", "space_group": "Pm-3m", "share_of_atoms": 0.667, "formation_energy_eV_per_atom": -0.839, "structure_is_from": "the Materials Project"}, {"formula": "Sn", "share_of_atoms": 0.333}], "energy_above_that_mixture_meV_per_atom": 153}, "notes_on_the_results": {"notes": ["DFT reaches this structure both by itself and after a learned potential has taken the relaxation's first steps. No distortion of lower symmetry was looked for, except any that an order of spins or orbitals brings, so the crystal may be unstable against one.", "The crystal's relaxation moved far from the starting structure.", "DFT often gives a metal weak moments that the real one lacks, so this one's may not be real."]}, "run_times": {"relaxation_and_ground_state": ["The learned potential PET-MAD, first guess at the structure, which DFT may not use (12 atoms): 14 s on 4 vCPUs (AMD EPYC).", "r²SCAN single point, 10 runs (12 atoms): from 8 s (180 k-points, light settings) to 58 s (180 k-points, spin-polarised, light settings) on 4 vCPUs, summing to 4.3 min.", "r²SCAN single point, 14 runs (spin-polarised): from 10 s (12 atoms, 144 k-points, light settings) to 72 s (12 atoms, 576 k-points) on 16 vCPUs, summing to 8.2 min.", "r²SCAN relaxation, 2 runs (spin-polarised, 7 steps): 43 s (12 atoms, 180 k-points) and 58 s (24 atoms, 120 k-points) on 16 vCPUs.", "r²SCAN relaxation, 2 runs (12 atoms, 72 k-points): 18 s (5 steps) and 67 s (13 steps) on 4 vCPUs (AMD EPYC).", "r²SCAN single point, 2 runs (spin-polarised, light settings): 43 s (24 atoms, 90 k-points) and 44 s (12 atoms, 180 k-points) on 16 vCPUs (AMD EPYC).", "r²SCAN single point (12 atoms, 180 k-points, spin-polarised, light settings): 1.8 min on 4 vCPUs (AMD EPYC).", "r²SCAN single point with band energies (12 atoms, 576 k-points, bands at 212 k-points, spin-polarised): 26 s on 16 vCPUs (AMD EPYC).", "r²SCAN single point with density of states (12 atoms, 108 k-points, 864-point k-mesh for the density of states, spin-polarised): 14 s on 16 vCPUs (AMD EPYC).", "r²SCAN+SOC single point with density of states (12 atoms, 108 k-points, 864-point k-mesh for the density of states): 65 s on 16 vCPUs (Intel Xeon).", "Together these used 4.0 vCPU-hours."]}}